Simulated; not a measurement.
{"formula": "IrAl6Si2", "space_group": "P-62m", "property": "plasma frequency and Fermi velocity", "method": {"name": "r²SCAN", "program": "The DFT code and BoltzTraP2 26.3.1", "known_error": "In our tests on 28 metals, its plasma frequencies missed the measured ones by 13% in the median and were mostly too high, most of all in the magnets Fe and FeSn, at 1.7 and 2.6 times the measured."}, "notes": ["BoltzTraP2 interpolated the bands from 312 irreducible k-points. The sums over the Fermi surface are at 300 K, without spin–orbit coupling. The plasma frequency is Drude's, unscreened. All electrons are taken to have one mean free path λ, which isn't calculated. Correlations that make electrons heavier are left out."], "structure": {"cell": {"a": 6.659, "c": 3.735}, "sites": [["Ir", "1a", 0, 0, 0], ["Al", "3f", 0.3839, 0, 0], ["Al", "3g", 0.7428, 0, 0.5], ["Si", "2d", "1/3", "2/3", 0.5]], "relaxed_in": "r²SCAN", "starting_structure": "a calculated one from the Alexandria database"}, "values": {"plasma_frequency_eV": 5.26, "rms_fermi_velocity_1e5_m_per_s": 9.98, "resistivity_times_mean_free_path_1e-16_ohm_m2": 18.4, "lowest_plasma_frequency_eV": 4.29, "highest_plasma_frequency_eV": 6.79, "resistivity_times_mean_free_path_along_best_axis_1e-16_ohm_m2": 11.5, "resistivity_times_mean_free_path_along_worst_axis_1e-16_ohm_m2": 26.1}, "ground_state": {"method": "r²SCAN", "program": "dft", "energy_above_hull_meV_per_atom": 70, "magnetic_order": "none"}, "notes_on_the_results": {"notes": ["The plasma frequency is 4.29 eV in the ab plane and 6.79 along c, with a root mean square of 5.26. On their own k-mesh, these sums have 0.17 states per eV and atom at the Fermi level.", "The resistivity times λ is 26.1 × 10⁻¹⁶ Ω m² in the ab plane and 11.5 along c, with a harmonic mean of 18.4."]}, "run_times": {"this_property": ["r²SCAN single point with band energies, 2 runs (9 atoms, 396 k-points): 12 s (bands at 56 k-points) and 12 s (bands at 140 k-points) on 4 vCPUs (AMD EPYC).", "r²SCAN single point with band energies, 3 runs (9 atoms, 396 k-points): from 5 s (bands at 320 k-points) to 8 s (bands at 312 k-points) on 16 vCPUs (AMD EPYC), summing to 21 s.", "BoltzTraP2, band interpolation and Boltzmann transport, 3 runs (9 atoms, 6 bands): from 8 s (56 irreducible k-points) to 10 s (312 irreducible k-points) on 4 vCPUs (AMD EPYC), summing to 27 s.", "Together these used 9.0 vCPU-minutes."]}}